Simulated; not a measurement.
{"material": "amorphous Ba₀.₈Ga₀.₂O₀.₈N₀.₂ on 3C-SiC", "family": "amorphous insulators on silicon, germanium and other cubic channels", "design": {"channel": "3C-SiC", "host": "Ba", "guest": "Ga", "share": 0.2, "nitrogen": 0.2}, "what": "one cell of amorphous Ba₀.₈Ga₀.₂O₀.₈N₀.₂", "formula": "Ba40Ga10N10O40", "method": "Quenched from the melt with the learned potential PET-MAD, which also gave the vibrations, and relaxed with its cell in r²SCAN (our DFT code). The gap with vibrations is from one snapshot, so its difference from the gap at rest is noisy. A gap is at Γ. It passes over one filled level for every 20 anions, and up to as many empty ones that are spread over fewer than ten atoms. The optical permittivity is from r²SCAN in VASP.", "check_against_measurements": {"summary": "This method failed its check, against internal photoemission from one group on 12 channels and photoemission from seven groups on silicon. Between channels, a change in the insulator's conduction edge over the channel's valence edge was 0.68 eV off (root mean square), where 0.5 was allowed and predicting no change gives 0.70. A change of insulator was 0.69 eV off for electrons, against 0.64, and 0.87 for holes, against 0.92. Without silica, both were about twice as far off as predicting no change. Against internal photoemission, the conduction edges of insulators other than silica lay 0.5 eV too low on silicon, on average, and 0.5 eV too high on germanium. Barriers for holes were 0.7 eV too high on average, and Al₂O₃'s and HfO₂'s on silicon 0.9 to 2.3 eV too high. Nine of the alloy channels weren't compared, SiGe among them. The channel's gap, which the barrier for electrons subtracts, is unchecked, as are the density, the permittivity and the bonds.", "properties": {}}, "caveats": ["By our own rule, a cell is partly crystallised if its cations' strongest Bragg peak is over half a perfect crystal's. Glassy ones have 0.15 to 0.4 of it, and some lie between.", "The hybrid's gaps of these glasses can miss those of real films by about 2 eV either way. Silica's is 9.9 eV against a measured 8.9 (Afanas'ev and Stesmans, 2000)."], "quench_ps": 13.8, "partly_crystallised": false, "gap_ev": {"r2scan": 1.455, "hse06": 2.162, "dielectric_dependent_pbe0": 2.901, "dielectric_dependent_pbe0_with_vibrations": 2.901}, "cations": {"Ba": {"anions_around": 4.7, "median_bond_angstrom": 2.675}, "Ga": {"anions_around": 3.8, "median_bond_angstrom": 1.892}}, "largest_force_left_ev_angstrom": 0.055, "structure_from_learned_potential": {"lattice_angstrom": [[13.165, 0.0, 0.0], [0.0, 13.165, 0.0], [0.0, 0.0, 13.165]], "sites_fractional": [["Ga", 0.3028, 0.546, 0.6101], ["Ba", 0.1698, 0.1659, 0.2858], ["Ba", 0.0702, 0.9883, 0.8145], ["O", 0.595, 0.2926, 0.0042], ["Ba", 0.8658, 0.5652, 0.0612], ["N", 0.1831, 0.4537, 0.8703], ["Ba", 0.7901, 0.5357, 0.795], ["Ba", 0.9762, 0.0115, 0.4401], ["O", 0.2031, 0.6893, 0.2548], ["Ba", 0.961, 0.3554, 0.3139], ["Ba", 0.771, 0.7816, 0.5653], ["O", 0.0061, 0.4138, 0.036], ["O", 0.997, 0.5402, 0.8058], ["O", 0.6486, 0.8189, 0.147], ["O", 0.1356, 0.7903, 0.7662], ["Ba", 0.6466, 0.3062, 0.2024], ["O", 0.3682, 0.4647, 0.0911], ["Ga", 0.8327, 0.0022, 0.6665], ["Ba", 0.4838, 0.8595, 0.0662], ["O", 0.2045, 0.2288, 0.0827], ["Ga", 0.2398, 0.0934, 0.5418], ["Ba", 0.2552, 0.0392, 0.0322], ["O", 0.6349, 0.7697, 0.4133], ["O", 0.208, 0.983, 0.2103], ["O", 0.488, 0.681, 0.2564], ["N", 0.5976, 0.887, 0.9138], ["O", 0.9837, 0.367, 0.5027], ["Ga", 0.6534, 0.0938, 0.6697], ["O", 0.4448, 0.0659, 0.0743], ["Ba", 0.4123, 0.0984, 0.7637], ["Ba", 0.2066, 0.2532, 0.804], ["Ba", 0.1833, 0.3562, 0.4986], ["O", 0.084, 0.8862, 0.9997], ["Ga", 0.8436, 0.1389, 0.2518], ["O", 0.4012, 0.278, 0.8462], ["O", 0.2768, 0.2016, 0.6268], ["Ba", 0.4564, 0.9633, 0.5213], ["O", 0.6852, 0.6435, 0.6668], ["Ba", 0.3362, 0.5823, 0.3348], ["Ba", 0.3998, 0.2795, 0.0333], ["O", 0.0723, 0.6177, 0.0086], ["O", 0.3291, 0.102, 0.4286], ["O", 0.8746, 0.72, 0.1823], ["Ba", 0.4309, 0.0925, 0.2661], ["Ba", 0.189, 0.437, 0.1379], ["O", 0.8068, 0.0588, 0.3702], ["Ba", 0.5765, 0.3158, 0.798], ["Ba", 0.6789, 0.9454, 0.287], ["Ba", 0.5051, 0.5877, 0.087], ["O", 0.5448, 0.2213, 0.3436], ["Ba", 0.9824, 0.209, 0.6251], ["Ba", 0.023, 0.9387, 0.1748], ["O", 0.7991, 0.2682, 0.3021], ["Ba", 0.0113, 0.6919, 0.3178], ["O", 0.0142, 0.1855, 0.8212], ["N", 0.6959, 0.9466, 0.6786], ["Ba", 0.6025, 0.7048, 0.8358], ["Ba", 0.7015, 0.6657, 0.2506], ["O", 0.482, 0.9166, 0.324], ["N", 0.6847, 0.4912, 0.1152], ["O", 0.1149, 0.1387, 0.4912], ["N", 0.1597, 0.5369, 0.6234], ["Ba", 0.5224, 0.6218, 0.5561], ["Ba", 0.2533, 0.8665, 0.3504], ["O", 0.0614, 0.8636, 0.3631], ["O", 0.741, 0.0963, 0.1628], ["Ba", 0.0855, 0.8039, 0.5828], ["Ga", 0.5038, 0.7787, 0.3559], ["Ba", 0.9963, 0.7452, 0.88], ["Ba", 0.0226, 0.2257, 0.0327], ["Ba", 0.4349, 0.2663, 0.5003], ["Ba", 0.9567, 0.5294, 0.5879], ["Ba", 0.7836, 0.8464, 0.0214], ["Ba", 0.371, 0.523, 0.8772], ["O", 0.7939, 0.6804, 0.9133], ["N", 0.7949, 0.144, 0.652], ["N", 0.9841, 0.1445, 0.2236], ["Ga", 0.0651, 0.4957, 0.9392], ["Ba", 0.822, 0.1888, 0.8524], ["O", 0.2688, 0.9612, 0.5863], ["N", 0.3732, 0.4786, 0.512], ["Ba", 0.2078, 0.7364, 0.067], ["N", 0.543, 0.1412, 0.5965], ["N", 0.9504, 0.9372, 0.634], ["O", 0.6231, 0.1119, 0.8142], ["O", 0.2436, 0.0596, 0.8442], ["Ba", 0.3135, 0.7997, 0.779], ["Ga", 0.661, 0.4229, 0.9906], ["O", 0.3797, 0.7126, 0.9531], ["O", 0.5732, 0.5011, 0.8992], ["O", 0.377, 0.628, 0.7006], ["Ba", 0.7093, 0.1991, 0.4603], ["O", 0.8026, 0.997, 0.8876], ["O", 0.1613, 0.3714, 0.3117], ["Ba", 0.6243, 0.092, 0.0108], ["Ga", 0.1331, 0.5172, 0.7568], ["Ga", 0.6789, 0.9586, 0.823], ["O", 0.4075, 0.7488, 0.4546], ["O", 0.7556, 0.3789, 0.8914], ["O", 0.9387, 0.686, 0.502]]}, "structure_after_r2scan": {"lattice_angstrom": [[13.412, 0.328, -0.383], [0.328, 12.429, 0.038], [-0.383, 0.038, 13.382]], "sites_fractional": [["Ga", 0.3043, 0.549, 0.6094], ["Ba", 0.151, 0.1604, 0.299], ["Ba", 0.1019, 0.9924, 0.8104], ["O", 0.575, 0.3037, 0.0044], ["Ba", 0.864, 0.5619, 0.061], ["N", 0.1921, 0.5302, 0.8944], ["Ba", 0.8057, 0.5131, 0.7991], ["Ba", 0.9637, 0.972, 0.4348], ["O", 0.2093, 0.6684, 0.2189], ["Ba", 0.9466, 0.3568, 0.3243], ["Ba", 0.7722, 0.7671, 0.5591], ["O", 0.0146, 0.4286, 0.0089], ["O", 0.0003, 0.5655, 0.7929], ["O", 0.6363, 0.8131, 0.152], ["O", 0.1452, 0.7536, 0.7726], ["Ba", 0.629, 0.3049, 0.2033], ["O", 0.3832, 0.4459, 0.153], ["Ga", 0.8355, 0.9863, 0.671], ["Ba", 0.4807, 0.8701, 0.0431], ["O", 0.1974, 0.2401, 0.087], ["Ga", 0.2343, 0.0892, 0.5486], ["Ba", 0.2503, 0.0467, 0.0329], ["O", 0.6386, 0.7844, 0.4126], ["O", 0.2125, 0.988, 0.2083], ["O", 0.4986, 0.6556, 0.2813], ["N", 0.6075, 0.8892, 0.9145], ["O", 0.9914, 0.3503, 0.51], ["Ga", 0.6584, 0.0958, 0.6745], ["O", 0.446, 0.0839, 0.0833], ["Ba", 0.3849, 0.1158, 0.7517], ["Ba", 0.1814, 0.3258, 0.7993], ["Ba", 0.1875, 0.3603, 0.4978], ["O", 0.093, 0.9263, 0.9888], ["Ga", 0.8364, 0.1355, 0.2527], ["O", 0.3736, 0.3033, 0.8404], ["O", 0.22, 0.2018, 0.6433], ["Ba", 0.4668, 0.9643, 0.5204], ["O", 0.706, 0.6136, 0.6567], ["Ba", 0.3458, 0.55, 0.3178], ["Ba", 0.3868, 0.2868, 0.0322], ["O", 0.0244, 0.6633, 0.9978], ["O", 0.3165, 0.1295, 0.446], ["O", 0.8717, 0.708, 0.1949], ["Ba", 0.401, 0.0978, 0.2633], ["Ba", 0.1837, 0.4469, 0.1385], ["O", 0.8023, 0.0484, 0.3662], ["Ba", 0.5666, 0.3153, 0.8015], ["Ba", 0.6507, 0.9655, 0.2823], ["Ba", 0.4988, 0.5882, 0.0978], ["O", 0.5516, 0.186, 0.3449], ["Ba", 0.9987, 0.183, 0.6216], ["Ba", 0.0297, 0.9322, 0.1651], ["O", 0.7868, 0.2707, 0.3074], ["Ba", 0.0254, 0.6649, 0.3078], ["O", 0.0349, 0.1918, 0.8295], ["N", 0.6991, 0.9355, 0.6831], ["Ba", 0.6132, 0.7014, 0.8259], ["Ba", 0.7055, 0.6577, 0.2609], ["O", 0.4624, 0.9142, 0.3158], ["N", 0.6829, 0.4937, 0.1162], ["O", 0.1075, 0.0865, 0.4883], ["N", 0.1707, 0.541, 0.6428], ["Ba", 0.5222, 0.6116, 0.5566], ["Ba", 0.2618, 0.836, 0.3262], ["O", 0.077, 0.8421, 0.3521], ["O", 0.738, 0.0965, 0.1573], ["Ba", 0.0915, 0.7844, 0.5785], ["Ga", 0.5072, 0.7758, 0.3601], ["Ba", 0.9457, 0.7854, 0.8513], ["Ba", 0.0204, 0.2318, 0.0317], ["Ba", 0.4469, 0.2712, 0.484], ["Ba", 0.9659, 0.5227, 0.5982], ["Ba", 0.7741, 0.8402, 0.042], ["Ba", 0.3823, 0.5313, 0.8596], ["O", 0.7919, 0.6771, 0.9064], ["N", 0.7999, 0.1367, 0.6545], ["N", 0.9728, 0.1398, 0.2294], ["Ga", 0.0581, 0.5382, 0.9306], ["Ba", 0.8349, 0.1737, 0.8515], ["O", 0.3007, 0.9711, 0.6131], ["N", 0.366, 0.4744, 0.5108], ["Ba", 0.1985, 0.734, 0.0214], ["N", 0.5445, 0.1581, 0.6097], ["N", 0.9518, 0.9103, 0.6469], ["O", 0.6456, 0.1146, 0.819], ["O", 0.2885, 0.994, 0.8557], ["Ba", 0.3293, 0.8186, 0.7724], ["Ga", 0.6587, 0.4241, 0.9924], ["O", 0.39, 0.7161, 0.9492], ["O", 0.5776, 0.5092, 0.8955], ["O", 0.392, 0.6286, 0.6916], ["Ba", 0.715, 0.1947, 0.4655], ["O", 0.8229, 0.9672, 0.882], ["O", 0.1366, 0.3864, 0.3103], ["Ba", 0.6183, 0.1, 0.0094], ["Ga", 0.1444, 0.6021, 0.7708], ["Ga", 0.6895, 0.9528, 0.8266], ["O", 0.4231, 0.7609, 0.4646], ["O", 0.7519, 0.3605, 0.9048], ["O", 0.9516, 0.6791, 0.4911]]}, "run_times": ["r²SCAN and HSE06 on the channel's crystal in our DFT code (8 atoms): 9 s on 16 vCPUs (AMD EPYC).", "melt, quench and vibrations of the glass with PET-MAD, 6 runs (100 atoms): 781 to 1,252 s each on 4 vCPUs (Intel Xeon).", "r²SCAN relaxation of the glass in our DFT code, 5 runs (100 atoms): 362 to 1,220 s each on 16 vCPUs (AMD EPYC, Intel Xeon).", "levels of the glass in our DFT code, once with HSE06 and twice with dielectric-dependent PBE0, 5 runs (100 atoms): 340 to 682 s each on 16 vCPUs (AMD EPYC, Intel Xeon).", "r²SCAN relaxation of the glass in our DFT code, with no result: 716 s on 16 vCPUs (Intel Xeon).", "melt and quench of the insulator on the channel with PET-MAD, 10 runs (228 atoms): 716 to 1,786 s each on 16 vCPUs (AMD EPYC, Intel Xeon).", "r²SCAN relaxation of the stack in our DFT code, 10 runs (228 atoms): 194 to 569 s each on 16 vCPUs (Intel Xeon)."]}